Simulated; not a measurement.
{"formula": "MgIrSb", "space_group": "F-43m", "property": "relaxed structure and formation energy", "method": {"name": "r²SCAN", "program": "our DFT code", "known_error": "On compounds other than oxides and halides in our tests, it missed measured formation enthalpies by 0.06 eV per atom and volumes by 1.6% on average. Its competing phases and elements may have used one too. Put on one zero, their energies agreed within 0.13 meV per atom in nine of ten, but about one magnetic run in fifty ended in another state."}, "notes": ["A learned potential took the relaxation's first steps, and DFT finished it. No distortion of lower symmetry was looked for, except any that an order of spins or orbitals brings, so the crystal may be unstable against one.", "The values with spin–orbit coupling rest on a further run, with no atom moved. All the others leave it out. In our tests on six compounds, our DFT code and VASP differed by 0.01 eV per atom on average in the coupling's effect on the formation energy.", "The hull is built from a list of measured and predicted phases of these elements, in the same method. Most of those were relaxed by a learned potential and then loosely by DFT, which in a few left the potential's cell as it was.", "In our tests the cohesive energies of 22 transition metals missed by 0.4 eV per atom on average, and a compound carries its elements' errors in proportion.", "The states at the Fermi level are averaged over about 0.1 eV.", "The formation energy is relative to hcp Mg, fcc Ir and rhombohedral Sb."], "structure": {"cell": {"a": 6.217}, "sites": [["Mg", "4a", 0, 0, 0], ["Ir", "4c", 0.25, 0.25, 0.25], ["Sb", "4b", 0.5, 0.5, 0.5]], "relaxed_in": "r²SCAN", "before_relaxation": {"source": "a calculated one, made by putting other elements into a structure from the Materials Project or the Crystallography Open Database and relaxing it with the learned potential PET-OMat", "space_group": "F-43m", "cell": {"a": 6.257}, "sites": [["Mg", "4a", 0, 0, 0], ["Ir", "4c", 0.25, 0.25, 0.25], ["Sb", "4b", 0.5, 0.5, 0.5]]}}, "values": {"formation_energy_eV_per_atom": -0.451, "energy_above_hull_meV_per_atom": 12, "cohesive_energy_eV_per_atom": 4.24, "band_gap_eV": 0.0, "states_at_fermi_level_per_eV_per_atom": 0.57, "unenhanced_sommerfeld_coefficient_mJ_per_K2_per_mol_of_atoms": 1.34, "density_g_per_cm3": 9.35, "volume_Å3_per_atom": 20.03, "magnetic_order": "none", "formation_energy_with_spin_orbit_eV_per_atom": -0.432, "band_gap_with_spin_orbit_eV": 0.0, "states_at_fermi_level_with_spin_orbit_per_eV_per_atom": 0.59, "dimensions_of_bonding": 3, "is_polar": false, "nearest_neighbours_Å": {"Ir–Sb": 2.69, "Mg–Ir": 2.69}, "neighbours": {"Mg": "4 Ir at 2.69 Å and 6 Sb at 3.11 Å", "Ir": "4 Mg at 2.69 Å and 4 Sb at 2.69 Å", "Sb": "4 Ir at 2.69 Å and 6 Mg at 3.11 Å"}, "lowest_mixture_of_other_formulas": [{"formula": "Mg2Ir3", "space_group": "C2/m", "share_of_atoms": 0.379, "formation_energy_eV_per_atom": -0.377, "structure_is_from": "the Materials Project"}, {"formula": "IrSb2", "space_group": "P2_1/c", "share_of_atoms": 0.318, "formation_energy_eV_per_atom": -0.434, "structure_is_from": "the Materials Project"}, {"formula": "Mg3Sb2", "space_group": "Ia-3", "share_of_atoms": 0.303, "formation_energy_eV_per_atom": -0.517, "structure_is_from": "the Materials Project"}], "energy_above_that_mixture_meV_per_atom": -13}, "notes_on_the_results": {"notes": ["The crystal lies 12 meV per atom above another structure of this formula, one from our own calculations in space group Fm-3m. That structure has a formation energy of −0.463 eV per atom and 20.0 Å³ per atom, and is listed with 24 atoms in its primitive cell. On its own mesh of k-points, that structure's gap is zero in r²SCAN.", "The Mg₃Sb₂ in the mixture lies 21 meV per atom below its usual form, which is in space group P-3m1 (COD 1539534).", "The relaxed crystal is itself among the listed phases, one from OQMD.", "No lower state came from starting with parallel or opposed spins."]}, "run_times": {"relaxation_and_ground_state": ["The learned potential PET-MAD, first guess at the structure, which DFT may not use (3 atoms): 10 s on 4 vCPUs (Intel Xeon).", "Our DFT code, r²SCAN single point, 7 runs: from 5 s (3 atoms, 8×8×8 k-mesh, light settings) to 11 s (6 atoms, 256 k-points, spin-polarised, light settings) on 4 vCPUs (AMD EPYC), summing to 53 s.", "Our DFT code, r²SCAN relaxation, 2 runs (3 atoms, 4 steps): 8 s (9×9×9 k-mesh) and 11 s (15×15×15 k-mesh) on 4 vCPUs (AMD EPYC).", "Our DFT code, r²SCAN single point with band energies (3 atoms, 9×9×9 k-mesh, bands at 132 k-points): 7 s on 4 vCPUs (AMD EPYC).", "Our DFT code, r²SCAN single point with density of states (3 atoms, 13×13×13 k-mesh): 9 s on 4 vCPUs (AMD EPYC).", "Our DFT code, r²SCAN+SOC single point with density of states (3 atoms, 13×13×13 k-mesh): 11 s on 16 vCPUs (AMD EPYC).", "Together these used 9.5 vCPU-minutes."]}}